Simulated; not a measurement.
{"formula": "LaAg7Zn5", "space_group": "Imm2", "property": "plasma frequency and Fermi velocity", "method": {"name": "r²SCAN", "program": "The DFT code and BoltzTraP2 26.3.1", "known_error": "In our tests on 28 metals, its plasma frequencies missed the measured ones by 13% in the median and were mostly too high, most of all in the magnets Fe and FeSn, at 1.7 and 2.6 times the measured."}, "notes": ["BoltzTraP2 interpolated the bands from 1219 irreducible k-points. The sums over the Fermi surface are at 300 K, without spin–orbit coupling. The plasma frequency is Drude's, unscreened. All electrons are taken to have one mean free path λ, which isn't calculated. Correlations that make electrons heavier are left out."], "values": {"plasma_frequency_eV": 5.0, "rms_fermi_velocity_1e5_m_per_s": 6.98, "resistivity_times_mean_free_path_1e-16_ohm_m2": 14.6, "lowest_plasma_frequency_eV": 4.83, "highest_plasma_frequency_eV": 5.26, "resistivity_times_mean_free_path_along_best_axis_1e-16_ohm_m2": 12.9, "resistivity_times_mean_free_path_along_worst_axis_1e-16_ohm_m2": 16.3}, "structure": {"cell": {"a": 5.162, "b": 9.366, "c": 9.387}, "sites": [["La", "2a", 0, 0, 0], ["Ag", "2a", 0, 0, 0.3473], ["Ag", "2a", 0, 0, 0.6474], ["Ag", "2b", 0, 0.5, 0.28], ["Ag", "4d", 0, 0.2854, 0.5058], ["Ag", "4d", 0, 0.3514, 0.0015], ["Zn", "2b", 0, 0.5, 0.7295], ["Zn", "8e", 0.2502, 0.2527, 0.7539]], "relaxed_in": "r²SCAN", "starting_structure": "a calculated one from the Alexandria database"}, "ground_state": {"method": "r²SCAN", "program": "dft", "energy_above_hull_meV_per_atom": 5, "magnetic_order": "none"}, "notes_on_the_results": {"notes": ["The plasma frequency is 5.26 eV along a, 4.90 along b and 4.83 along c, with a root mean square of 5.00. On their own k-mesh, these sums have 0.34 states per eV and atom at the Fermi level.", "The resistivity times λ is 12.9 × 10⁻¹⁶ Ω m² along a, 15.2 along b and 16.3 along c, with a harmonic mean of 14.6."]}, "run_times": {"this_property": ["r²SCAN single point with band energies, 8 runs (13 atoms, 180 k-points): from 16 s (bands at 59 k-points) to 52 s (bands at 609 k-points) on 16 vCPUs (AMD EPYC), summing to 5.1 min.", "BoltzTraP2, band interpolation and Boltzmann transport, 4 runs (13 atoms): from 4 s (7 bands, 59 irreducible k-points) to 19 s (8 bands, 1,219 irreducible k-points) on 4 vCPUs (AMD EPYC), summing to 42 s.", "Together these used 84 vCPU-minutes."]}}